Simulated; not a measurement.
{"formula": "HfIr2Al3", "space_group": "Pmc2_1", "property": "Mössbauer parameters", "of": {"nucleus": "193Ir"}, "method": {"name": "r²SCAN", "program": "dft", "known_error": "These runs use's own PAW data, which differ from the ground state's."}, "notes": ["Spin–orbit coupling is left out, which can move the gradients at and beside Hf and Ir. In our tests it moved some heavy elements' by next to nothing, and Bi's in Bi₂Se₃ by over half."], "structure": {"cell": {"a": 3.046, "b": 8.446, "c": 7.307}, "sites": [["Hf", "2a", 0, 0.0984, 0], ["Ir", "2a", 0, 0.3831, 0.1997], ["Ir", "2b", 0.5, 0.1257, 0.6917], ["Al", "2a", 0, 0.3407, 0.5685], ["Al", "2b", 0.5, 0.1674, 0.3353], ["Al", "2b", 0.5, 0.4057, 0.8888]], "relaxed_in": "r²SCAN", "starting_structure": "a calculated one from the Alexandria database"}, "values": {"sites": {"Ir1": {"isomer_shift_mm_per_s": 0.16, "quadrupole_splitting_mm_per_s": -4.15, "Vzz_1e21_V_per_m2": -24.6, "asymmetry": 0.77, "Vzz_axis": "towards a neighbouring Al"}, "Ir2": {"isomer_shift_mm_per_s": 1.11, "quadrupole_splitting_mm_per_s": 5.1, "Vzz_1e21_V_per_m2": 32.7, "asymmetry": 0.27, "Vzz_axis": "along a"}}, "mean_isomer_shift_mm_per_s": 0.63}, "ground_state": {"method": "r²SCAN", "program": "dft", "energy_above_hull_meV_per_atom": 109, "magnetic_order": "none"}, "notes_on_the_results": {"notes": ["The parameters are for atoms at rest. Velocities are for the γ ray of 73 keV. The splitting has the sign of eQVzz, for the ground level's tabulated quadrupole moment Q of +751 mb (Stone, IAEA, INDC(NDS)-0833, 2021). A site's number counts its element's sites in the structure's order.", "By Löwdin's projections in the DFT code, Ir1's d orbitals hold 8.14 electrons, and dxy + dx²−y² − (dxz + dyz)/2 − dz² is −0.01, with z along the axis of Vzz; Ir2's d orbitals hold 8.02 electrons, and dxy + dx²−y² − (dxz + dyz)/2 − dz² is +0.08, with z along the axis of Vzz. These counts move charge from anions to cations, so they compare only between sites with like neighbours, and to about 0.03 electron. A positive imbalance makes Vzz more positive, but uneven p orbitals, which aren't counted, often outweigh it.", "The isomer shift is against Ir metal, from the density at the nucleus by a straight line that is fitted to the measured shifts of 7 sites. So few sites make the known error itself unsure, and five of them are complex ions, which we calculated in salts of our own choice."]}, "run_times": {"this_property": ["r²SCAN single point with electric field gradients (12 atoms, 1,008 k-points): 50 s on 4 vCPUs (Intel Xeon).", "r²SCAN single point with electric field gradients on a coarser k-mesh as a check (12 atoms, 480 k-points): 98 s on 4 vCPUs (Intel Xeon).", "r²SCAN single point (12 atoms, 480 k-points): 39 s on 16 vCPUs (Intel Xeon).", "Together these used 20 vCPU-minutes."]}}